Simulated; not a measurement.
{"formula": "MgCdTe2", "space_group": "R3m", "property": "shifts of the vibrations at Γ with pressure", "method": {"name": "harmonic modes at Γ, from force constants by displacements in r²SCAN+rVV10, in cells with 2% less and more volume, with the shape and atoms relaxed", "program": "The DFT code, with our own scripts for the modes and their slopes", "known_error": "In our tests on 14 insulators without moments, half of 62 measured slopes, all under 10 cm⁻¹ per GPa, were met within 0.4, and nine in ten within 1.1."}, "notes": ["A Grüneisen parameter is −d ln ν/d ln V, and a slope is that times the frequency over the bulk modulus, both at zero pressure and 0 K.", "Under 50 cm⁻¹ neither a Grüneisen parameter nor a slope counts as a value, since a small error in the forces can change them much.", "In our tests, two codes' Grüneisen parameters differed by up to 0.15 for lines above 170 cm⁻¹, and mostly by up to 0.4 for those from 90 to 150, and none under 90 was compared. For a line near 90 cm⁻¹ that pressure softens fast, they were −5.9 and −4.4.", "Polar modes are taken at their transverse frequencies.", "The values leave out spin–orbit coupling.", "The remaining notes are on the crystal's structure and ground state.", "The gap in r²SCAN+rVV10 is typically 20 to 30% too narrow, by our tests.", "With spin–orbit coupling a gap in r²SCAN+rVV10 is usually too narrow, so it needn't be nearer the real one than the gap without."], "structure": {"cell": {"a": 4.585, "c": 22.399}, "sites": [["Mg", "3a", 0, 0, 0], ["Cd", "3a", 0, 0, 0.4986], ["Te", "3a", 0, 0, 0.3725], ["Te", "3a", 0, 0, 0.8755]], "relaxed_in": "r²SCAN+rVV10", "starting_structure": "a calculated one from the Alexandria database"}, "values": {"highest_mode_slope_cm-1_per_GPa": 8.8, "highest_mode_gruneisen_parameter": 1.4, "least_gruneisen_parameter_of_modes_from_50_cm-1": 0.7, "modes": [{"frequency_cm-1": 33, "symmetry": "E", "allowed_in": "Raman and infrared", "gruneisen_parameter": null, "slope_cm-1_per_GPa": null, "kinetic_energy_and_motion": "Te 69%, Cd 22%"}, {"frequency_cm-1": 117, "symmetry": "A1", "allowed_in": "Raman and infrared", "gruneisen_parameter": 0.7, "slope_cm-1_per_GPa": 2.0, "kinetic_energy_and_motion": "Te 76%, Cd 21%"}, {"frequency_cm-1": 141, "symmetry": "E", "allowed_in": "Raman and infrared", "gruneisen_parameter": 1.8, "slope_cm-1_per_GPa": 6.1, "kinetic_energy_and_motion": "Te 50%, Cd 50%; stretches Cd–Te"}, {"frequency_cm-1": 142, "symmetry": "A1", "allowed_in": "Raman and infrared", "gruneisen_parameter": 1.6, "slope_cm-1_per_GPa": 5.8, "kinetic_energy_and_motion": "Te 50%, Cd 50%; stretches Cd–Te"}, {"frequency_cm-1": 244, "symmetry": "E", "allowed_in": "Raman and infrared", "gruneisen_parameter": 1.71, "slope_cm-1_per_GPa": 10.3, "kinetic_energy_and_motion": "Mg 84%, Te 16%; stretches Mg–Te"}, {"frequency_cm-1": 254, "symmetry": "A1", "allowed_in": "Raman and infrared", "gruneisen_parameter": 1.4, "slope_cm-1_per_GPa": 8.8, "kinetic_energy_and_motion": "Mg 91%; stretches Mg–Te"}], "bulk_modulus_GPa": 41, "percent_change_of_axes_for_1_percent_of_volume": {"a": 0.33, "c": 0.34}}, "ground_state": {"method": "r²SCAN+rVV10", "program": "dft", "energy_above_hull_meV_per_atom": 2, "magnetic_order": "none"}, "notes_on_the_results": {"notes": ["A separate calculation of its harmonic spectrum, by frozen waves, found no imaginary mode at its own wavevectors."]}, "run_times": {"this_property": ["r²SCAN+rVV10 relaxation in a fixed cell, 5 runs (4 atoms, 256 k-points): from 12 s (1 step) to 28 s (4 steps) on 4 vCPUs (AMD EPYC), summing to 96 s.", "r²SCAN+rVV10 finite-difference Γ-point phonons with their ground state, 3 runs (4 atoms, 108 k-points): 16 to 19 s each on 16 vCPUs (AMD EPYC), summing to 52 s.", "Together these used 20 vCPU-minutes."]}}